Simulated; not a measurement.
{"formula": "ZrOs2", "space_group": "P6_3/mmc", "property": "orbital make-up of the electronic states", "method": {"name": "r²SCAN, with Löwdin's projections of the states", "program": "our DFT code", "known_error": "In our tests on 61 crystals, our DFT code and VASP agreed within 0.05 eV on a centre and 1 point on a share nine times in ten, but another choice of orbitals often changes a share by 10 to 60% of itself, and typically moves a centre by 0.1 eV, or by 0.3 for an early metal's d and 0.7 for a metal's p."}, "notes": ["Our DFT code projects the states on free atoms' orbitals, made orthogonal by Löwdin's method, and our own script averages over energy, so counts and shares are approximate.", "A shell's centre is the mean energy of the middle 80% of its filled states, over all its element's atoms, and its marks are the means around their 10% and 90% points. Its count includes its share of the bonds, so a formally empty shell has one too.", "Energies are from the Fermi level, and states are counted down to −12 eV, or −17 for Zr 4d. A shell may have gaps between its marks, so its centre is a mean and needn't be a level. Weight in a distant band can pull a mark far out, and the centre too.", "Densities of states are of both spins, and are converged to about 5%, except beside narrow peaks and in dips. Those at the Fermi level are averaged over about 0.1 eV, so beside a steep edge they take in its tail.", "The rest of the states lies in shells that aren't named, such as most elements' outer s, or in no orbital, as between the atoms. Most metals' empty p shells aren't projected on, so their neighbours' counts and shares take in part of that weight.", "These states are calculated without spin–orbit coupling, which would split Os 5d."], "caution": "The crystal's structure or ground state is in some doubt; see the notes after the results.", "structure": {"cell": {"a": 5.197, "c": 8.585}, "sites": [["Zr", "4f", "1/3", "2/3", 0.0672], ["Os", "2a", 0, 0, 0], ["Os", "6h", 0.8277, 0.6554, 0.25]], "relaxed_in": "r²SCAN", "starting_structure": "a measured one from the Crystallography Open Database"}, "values": {"filled_shells": {"Zr 4d": {"electrons_per_atom": 3.0, "centre_eV": -2.67, "lower_mark_eV": -5.6, "upper_mark_eV": -0.4}, "Os 5d": {"electrons_per_atom": 6.9, "centre_eV": -3.46, "lower_mark_eV": -5.8, "upper_mark_eV": -0.8}}, "states_at_the_fermi_level_per_eV_per_atom": 0.8, "mean_states_per_eV_per_atom_in_ranges_from_the_fermi_level": {"−1.5 to 0 eV": 0.8, "−0.3 to 0 eV": 0.86, "0 to 0.3 eV": 0.84, "0 to 1.5 eV": 0.86}, "shares_at_the_fermi_level_percent": {"Os 5d": 64, "Zr 4d": 27, "the rest": 9}, "states_at_the_fermi_level_per_eV_per_atom_of_its_element": {"Zr 4d": 0.66, "Os 5d": 0.77}}, "ground_state": {"method": "r²SCAN", "program": "our DFT code", "energy_above_hull_meV_per_atom": 0, "magnetic_order": "none"}, "notes_on_the_results": {"notes": ["Within 1.5 eV of the Fermi level the density of states, per eV and atom and averaged over about 0.1 eV, is highest (1.26) at +1.00 eV. It stays above half of that from +0.63 to +1.38 eV. Within 1.5 eV of the Fermi level it is lowest (0.42) at the upper end of that range.", "The remaining notes are on the crystal's structure and ground state.", "Learned potentials relaxed some other structures of this formula and put them higher, and DFT didn't calculate them, so one may still be lower."]}, "run_times": {"this_property": ["Our DFT code, r²SCAN single point with density of states (12 atoms, 256 k-points, 1,800-point k-mesh for the density of states): 18 s on 16 vCPUs (AMD EPYC)."]}}